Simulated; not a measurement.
{"formula": "Rb2TcCl6", "space_group": "I4/mmm", "property": "effective masses", "method": {"name": "r²SCAN+rVV10 without spin–orbit coupling or phonons, as the bare bands' conductivity masses, averaged over each edge's carriers at 300 K", "program": "The DFT code and BoltzTraP2 26.3.1", "known_error": "We have no test on magnets, whose masses depend strongly on the functional."}, "notes": ["A carrier's mass is the harmonic mean over directions.", "The distance to the next band is the least at one k-point, among the states within 0.1 eV of the edge.", "The moments are held in their order, which a real crystal may have lost at 300 K. Another order, even of nearly the same energy, can halve or double a heavy mass.", "Values are capped at 50 mₑ. A heavier mass is only rough, and the interpolation's noise can make it far too light.", "The remaining notes are on the crystal's structure and ground state.", "Without a U, the gap in r²SCAN+rVV10 of a compound with moments on an open d shell can be several times too narrow.", "r²SCAN+rVV10 can choose the wrong magnetic order, or give one to a crystal that really has none."], "structure": {"cell": {"a": 6.977, "c": 9.846}, "sites": [["Rb", "4d", 0, 0.5, 0.25], ["Tc", "2a", 0, 0, 0], ["Cl", "4e", 0, 0, 0.2398], ["Cl", "8h", 0.2393, 0.2393, 0]], "relaxed_in": "r²SCAN+rVV10", "starting_structure": "a calculated one from the Open Quantum Materials Database"}, "values": {"electron_mass_mₑ": 2.3, "electron_masses_by_direction_mₑ": {"in the ab plane": 1.6, "along c": "over 50"}, "electron_density_of_states_mass_mₑ": 3.3, "effective_density_of_conduction_states_at_300_K_per_cm3": 1.5e+20, "distance_to_the_next_conduction_band_of_its_spin_eV": 0.11, "hole_mass_mₑ": 2.5, "hole_masses_by_direction_mₑ": {"in the ab plane": 1.7, "along c": "over 50"}, "hole_density_of_states_mass_mₑ": 3.6, "effective_density_of_valence_states_at_300_K_per_cm3": 1.7e+20, "distance_to_the_next_valence_band_of_its_spin_eV": 0.14}, "ground_state": {"method": "r²SCAN+rVV10", "program": "dft", "energy_above_hull_meV_per_atom": 0, "magnetic_order": "antiferromagnetic"}, "notes_on_the_results": {"notes": ["Electrons: 1.55 mₑ in the ab plane and over 870 along c, with a harmonic mean of 2.32. Their density-of-states mass, with all bands and valleys, is 3.25 mₑ. At the edge's own wavevector, the next band of its spin lies 0.25 eV higher. Among the states within 0.1 eV of the edge, that vertical distance falls to about 0.11 eV.", "Holes: 1.67 mₑ in the ab plane and over 950 along c, with a harmonic mean of 2.51. Their density-of-states mass, with all bands and valleys, is 3.62 mₑ. At the edge's own wavevector, the next band of its spin lies 0.33 eV lower. Among the states within 0.1 eV of the edge, that vertical distance falls to about 0.14 eV.", "The magnetic cell is twice as large as the crystal's primitive cell. That folds the bands, so the next band can be the same one, brought from another wavevector.", "The remaining notes are on the crystal's structure and ground state.", "The crystal's structure is within 0.1 Å of space group Fm-3m.", "The crystal's relaxation began in space group I4/m with 9 atoms in the primitive cell, and ended within 0.03 Å of the higher symmetry of space group I4/mmm."]}, "run_times": {"this_property": ["r²SCAN+rVV10 single point with band energies, 5 runs (18 atoms, 96 k-points, spin-polarised): from 19 s (bands at 20 k-points) to 1.9 min (bands at 320 k-points) on 16 vCPUs (Intel Xeon), summing to 5.0 min.", "BoltzTraP2, band interpolation and Boltzmann transport (18 atoms, 12 bands, 217 irreducible k-points): 5 s on 4 vCPUs (AMD EPYC).", "Together these used 81 vCPU-minutes."]}}